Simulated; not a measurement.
{"formula": "Cr2GeC", "space_group": "P6_3/mmc", "property": "relaxed structure and ground state", "method": {"name": "vdW-DF2", "program": "VASP 6.6.1", "in_general": "The crystal is relaxed with density functional theory in VASP, a plane-wave PAW code, using vdW-DF2, a nonlocal van der Waals functional, with spin. DFT starts from a learned potential's guess (PET-MAD or PET-OMat) where that lies near the starting structure, and from the starting structure too where the guess goes far. A few collinear magnetic orders are tried wherever a moment survives, and the relaxation keeps the starting symmetry unless such an order lowers it. All this is at 0 K, for perfectly ordered crystals, without zero-point energy, spin–orbit coupling or a Hubbard U. VASP gives the energies, forces and stresses, and our own optimiser moves the atoms and the cell, with the stress corrected for the finite cutoff.", "caveats": ["This functional's exchange is a GGA's, which makes a magnetic insulator's gap far too narrow, or closes it. In our test rev-vdW-DF2 gave NiCl₂ 1.0 eV, where HSE06 gave 4.2."]}, "notes": ["This functional's exchange is a GGA's, which makes a magnetic insulator's gap far too narrow, or closes it. In our test rev-vdW-DF2 gave NiCl₂ 1.0 eV, where HSE06 gave 4.2."], "structure": {"cell": {"a": 3.044, "c": 12.183}, "sites": [["Cr", "4f", "1/3", "2/3", 0.5851], ["Ge", "2c", "1/3", "2/3", 0.25], ["C", "2a", 0, 0, 0]], "relaxed_in": "vdW-DF2", "starting_structure": "a calculated one from the Materials Project", "before_relaxation": {"space_group": "P6_3/mmc", "cell": {"a": 2.982, "c": 12.217}, "sites": [["Cr", "4f", "1/3", "2/3", 0.5888], ["Ge", "2c", "1/3", "2/3", 0.25], ["C", "2a", 0, 0, 0]]}}, "values": {"volume_Å3_per_atom": 12.22, "density_g_per_cm3": 6.41, "formation_energy_eV_per_atom": 0.109, "band_gap_eV": 0.0, "magnetic_order": "antiferromagnetic", "net_spin_moment_μB_per_formula_unit": 0.0, "largest_atomic_spin_moment_μB": 1.0}, "notes_on_the_results": {"notes": ["Relaxed Cr₂GeC: space group P6_3/mmc, 8 atoms in the primitive cell, 12.22 Å³ per atom, 6.41 g/cm³", "Neighbours: Cr has 3 C at 2.04 Å, 3 Ge at 2.67 Å and 9 Cr (3 at 2.72 and 6 at 3.04 Å). Ge has 6 Cr at 2.67 Å and 6 Ge at 3.04 Å [anticuboctahedron]. C has 6 Cr at 2.04 Å [CCr₆ octahedron, angles 84 to 96°].", "Formation energy: 0.109 eV per atom, from antiferromagnetic bcc Cr (space group Im-3m), Ge (space group Fd-3m) and graphite (space group P6_3/mmc).", "Magnetism: antiferromagnetic, with no net moment. Spins are opposed in 2/3 of the Cr–Cr pairs at 2.72 Å and in 2/3 at 3.04 Å. The spins form alternating (110) layers, 1.5 Å apart. The moments within atomic spheres, whose radii are about 0.4 of each atom's shortest bond and so grow with it, are Cr ±1.00, C ±0.05 μB.", "This is the lowest state found from 16 collinear starts. On the structure relaxed from parallel spins, rougher runs with fewer k-points give the states these energies in meV per Cr, by the share of Cr–Cr pairs that are opposed: this order (2/3 at 2.66 Å, none at 4.04 Å and none at 4.07 Å), −0.6; parallel, 0; 1/3 at 2.66 Å, none at 4.04 Å and 2/3 at 4.07 Å (0.8 μB on Cr), +2.0; all at 2.66 Å, none at 4.04 Å and all at 4.07 Å, +2.1. With each relaxed and with the full k-points, this state lies 14.5 meV per Cr below parallel spins. The list leaves out further states, from +16.6 up.", "This order strains the crystal by up to 0.8% and shifts atoms by up to 0.02 Å, which is averaged out in the structure above.", "Band gap (vdW-DF2): none, so it is a metal. The density of states at the Fermi level, averaged over about 0.1 eV, is 0.60 per eV per atom."]}, "run_times": {"this_calculation": ["VASP, vdW-DF2 single point, 16 runs (8 atoms): from 36 s (300 k-points, light settings) to 4.2 min (768 k-points, spin-polarised) on 16 vCPUs, summing to 29 min.", "VASP, vdW-DF2 single point, 9 runs (spin-polarised): from 4.0 min (16 atoms, 150 k-points, light settings) to 36 min (32 atoms, 192 k-points) on 32 vCPUs, summing to 95 min.", "The learned potential PET-OMat, finite-difference Hessian to precondition DFT's relaxation, 10 runs: from 7 s (8 atoms) to 10 s (32 atoms) on 4 vCPUs (Intel Xeon), summing to 82 s.", "VASP, vdW-DF2 relaxation, 5 runs (8 atoms, spin-polarised): from 3.5 min (300 k-points, 4 steps) to 7.2 min (243 k-points, 6 steps) on 16 vCPUs, summing to 27 min.", "VASP, vdW-DF2 relaxation, 5 runs (spin-polarised): from 14 min (16 atoms, 96 k-points, 4 steps) to 1.7 h (32 atoms, 192 k-points, 3 steps) on 32 vCPUs, summing to 3.8 h.", "VASP, vdW-DF2 single point with band energies (16 atoms, 384 k-points, bands at 134 k-points, spin-polarised): 17 min on 32 vCPUs (Intel Xeon).", "Together these used 197 vCPU-hours."]}}